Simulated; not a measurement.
{"formula": "Cu2ScO4", "space_group": "I4_1/a", "property": "infrared spectrum", "method": {"name": "r²SCAN, from the harmonic vibrations at Γ and the Born charges, with those charges from Berry phases, and with the electronic permittivity in PBEsol+U (U = 7 eV on Cu)", "program": "dft", "known_error": "In our tests of r²SCAN on 200 measured infrared and Raman lines of 41 crystals, half of the frequencies were within 1.6% and nine in ten within 7%, soft ones worst, but no intensity was compared with a measurement; none of those tests was on a magnet."}, "notes": ["By symmetry, the optical modes are 3Ag + 4Bg + 4Eg, seen in Raman spectra alone; 6Au + 6Eu, seen in infrared spectra alone; and 6Bu, seen in neither.", "Only a few kinds of bond are examined in naming a mode's motion, so it may also stretch others.", "The magnetic order has less symmetry than the atoms, and the modes are averaged over its domains, so any splitting that it causes is left out.", "The lines are at their harmonic, transverse frequencies. Stability away from Γ wasn't calculated. Intensities are areas, averaged over directions and for a mole of the formula as it's written. A relative one has the largest as 100, and is null where symmetry forbids the line. Brackets give the direction of the field that is absorbed. Only the main shares of the kinetic energy are given.", "The remaining notes are on the crystal's structure and ground state.", "r²SCAN can choose the wrong magnetic order, or give one to a crystal that really has none."], "caution": "Some of these results are doubtful; see the notes after them.", "values": {"infrared_active_lines": 12, "strongest_line_cm-1": 506, "its_intensity_km_per_mol": 1009, "total_intensity_km_per_mol": 4105, "highest_polar_longitudinal_frequency_cm-1": 644, "lines": [{"frequency_cm-1": 178, "symmetry": "Eu (⊥ c)", "relative_intensity": 1, "raman_active": false, "kinetic_energy": "Cu 82%"}, {"frequency_cm-1": 183, "symmetry": "Au (∥ c)", "relative_intensity": 5, "raman_active": false, "kinetic_energy": "Cu 76%, Sc 18%"}, {"frequency_cm-1": 184, "symmetry": "Bu", "relative_intensity": null, "raman_active": false, "kinetic_energy": "Cu 86%"}, {"frequency_cm-1": 189, "symmetry": "Au (∥ c)", "relative_intensity": 0, "raman_active": false, "kinetic_energy": "Cu 63%, O 37%"}, {"frequency_cm-1": 217, "symmetry": "Eu (⊥ c)", "relative_intensity": 5, "raman_active": false, "kinetic_energy": "Cu 72%"}, {"frequency_cm-1": 219, "symmetry": "Bu", "relative_intensity": null, "raman_active": false, "kinetic_energy": "Cu 86%"}, {"frequency_cm-1": 229, "symmetry": "Au (∥ c)", "relative_intensity": 24, "raman_active": false, "kinetic_energy": "Sc 61%, Cu 36%"}, {"frequency_cm-1": 252, "symmetry": "Bg", "relative_intensity": null, "raman_active": true, "kinetic_energy": "Sc 96%"}, {"frequency_cm-1": 258, "symmetry": "Eg", "relative_intensity": null, "raman_active": true, "kinetic_energy": "Sc 97%"}, {"frequency_cm-1": 284, "symmetry": "Eu (⊥ c)", "relative_intensity": 63, "raman_active": false, "kinetic_energy": "Sc 47%, Cu 32%, O 20%"}, {"frequency_cm-1": 293, "symmetry": "Ag", "relative_intensity": null, "raman_active": true, "kinetic_energy": "O 100%"}, {"frequency_cm-1": 313, "symmetry": "Bu", "relative_intensity": null, "raman_active": false, "kinetic_energy": "Cu 87%"}, {"frequency_cm-1": 341, "symmetry": "Eg", "relative_intensity": null, "raman_active": true, "kinetic_energy": "O 97%"}, {"frequency_cm-1": 356, "symmetry": "Bg", "relative_intensity": null, "raman_active": true, "kinetic_energy": "O 97%"}, {"frequency_cm-1": 374, "symmetry": "Eu (⊥ c)", "relative_intensity": 73, "raman_active": false, "kinetic_energy": "O 88%"}, {"frequency_cm-1": 435, "symmetry": "Au (∥ c)", "relative_intensity": 29, "raman_active": false, "kinetic_energy": "O 85%"}, {"frequency_cm-1": 469, "symmetry": "Bu", "relative_intensity": null, "raman_active": false, "kinetic_energy": "O 89%"}, {"frequency_cm-1": 471, "symmetry": "Eg", "relative_intensity": null, "raman_active": true, "kinetic_energy": "O 100%", "motion": "stretches Cu–O"}, {"frequency_cm-1": 500, "symmetry": "Bg", "relative_intensity": null, "raman_active": true, "kinetic_energy": "O 100%", "motion": "stretches Cu–O"}, {"frequency_cm-1": 502, "symmetry": "Ag", "relative_intensity": null, "raman_active": true, "kinetic_energy": "O 100%", "motion": "stretches Cu–O"}, {"frequency_cm-1": 506, "symmetry": "Eu (⊥ c)", "relative_intensity": 100, "raman_active": false, "kinetic_energy": "O 62%, Cu 38%", "motion": "stretches Cu–O"}, {"frequency_cm-1": 511, "symmetry": "Au (∥ c)", "relative_intensity": 38, "raman_active": false, "kinetic_energy": "O 61%, Cu 39%", "motion": "stretches Cu–O"}, {"frequency_cm-1": 537, "symmetry": "Bu", "relative_intensity": null, "raman_active": false, "kinetic_energy": "O 80%, Cu 20%", "motion": "stretches Cu–O"}, {"frequency_cm-1": 544, "symmetry": "Eg", "relative_intensity": null, "raman_active": true, "kinetic_energy": "O 100%", "motion": "stretches Cu–O"}, {"frequency_cm-1": 546, "symmetry": "Ag", "relative_intensity": null, "raman_active": true, "kinetic_energy": "O 100%", "motion": "stretches Cu–O"}, {"frequency_cm-1": 610, "symmetry": "Eu (⊥ c)", "relative_intensity": 40, "raman_active": false, "kinetic_energy": "O 82%, Cu 18%", "motion": "stretches Cu–O"}, {"frequency_cm-1": 614, "symmetry": "Bg", "relative_intensity": null, "raman_active": true, "kinetic_energy": "O 100%", "motion": "stretches Cu–O"}, {"frequency_cm-1": 626, "symmetry": "Au (∥ c)", "relative_intensity": 29, "raman_active": false, "kinetic_energy": "O 82%, Cu 18%", "motion": "stretches Cu–O"}, {"frequency_cm-1": 669, "symmetry": "Bu", "relative_intensity": null, "raman_active": false, "kinetic_energy": "O 90%", "motion": "stretches Cu–O"}]}, "structure": {"origin_choice": 2, "cell": {"a": 5.435, "c": 9.365}, "sites": [["Cu", "8c", 0, 0, 0], ["Sc", "4b", 0, 0.25, 0.625], ["O", "16f", 0.1548, 0.0547, 0.8219]], "relaxed_in": "r²SCAN", "starting_structure": "a calculated one from the Alexandria database"}, "ground_state": {"method": "r²SCAN", "program": "dft", "energy_above_hull_meV_per_atom": 5, "magnetic_order": "antiferromagnetic"}, "notes_on_the_results": {"notes": ["HSE06 gave no electronic permittivity. The response to a field didn't converge with the k-points of our usual mesh, and no finer one was run. So PBEsol stood in for HSE06, with a U of 7 eV on Cu. In our tests PBEsol+U's value was 8 to 34% above HSE06's in seven magnets, and 81% in one with a narrow gap, so it doesn't compare well with another crystal's in HSE06.", "The Born charges, as means over directions and each element's atoms, are 1.69 for Cu, 4.15 for Sc and −1.88 for O. A line's dipole needn't follow from the mean Born charges, since their principal values run from 0.86 to 2.52 for Cu and from −2.21 to −1.54 for O.", "The remaining notes are on the crystal's structure and ground state.", "In its magnetic order, a distortion strains the crystal by up to 2.2% and shifts atoms by up to 0.04 Å, which is averaged out in the structure that is given.", "Without a U, the gap in r²SCAN of a compound with moments on an open d shell can be several times too narrow."]}, "run_times": {"this_property": ["r²SCAN finite-difference Γ-point phonons with their ground state (28 atoms, 168 k-points, spin-polarised): 4.4 h on 16 vCPUs (AMD EPYC).", "r²SCAN single point with Berry-phase polarisation, 85 runs (28 atoms, 168 k-points, spin-polarised): 4.1 to 10 min each on 16 vCPUs, summing to 8.5 h.", "HSE06 single point (28 atoms, 32 k-points, spin-polarised): 8.0 min on 16 vCPUs (AMD EPYC).", "HSE06 DFPT permittivity and Born charges with their ground state (28 atoms, 32 k-points, spin-polarised): 61 min on 32 vCPUs (AMD EPYC).", "PBEsol+U single point, 3 runs (28 atoms, spin-polarised): from 26 s (48 k-points) to 1.7 min (168 k-points) on 16 vCPUs (AMD EPYC), summing to 2.6 min.", "PBEsol+U search for the lowest filling of the orbitals (28 atoms, 12 k-points, spin-polarised, light settings): 55 s on 4 vCPUs (Intel Xeon).", "PBEsol+U single point with band energies, 2 runs (28 atoms, 168 k-points, spin-polarised): 2.4 min (bands at 45 k-points) and 8.2 min (bands at 274 k-points) on 16 vCPUs (AMD EPYC).", "PBEsol+U DFPT permittivity and Born charges with their ground state (28 atoms, 168 k-points, 480-point k-mesh for the field's response in a reduced basis, spin-polarised): 42 min on 32 vCPUs (Intel Xeon).", "Together these used 268 vCPU-hours."]}}